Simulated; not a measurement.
{"formula": "Sc2FeGa3", "space_group": "P-1", "property": "relaxed structure and formation energy", "method": {"name": "r²SCAN", "program": "dft", "known_error": "On magnetic metals in our tests, it missed measured formation enthalpies by 0.08 eV per atom and volumes by 2% on average. Its competing phases and elements may have used any of our builds. Put on one zero, their energies agreed within 0.13 meV per atom in nine of ten, but about one magnetic run in fifty ended in another state."}, "notes": ["A learned potential took the relaxation's first steps, and DFT finished it. No distortion of lower symmetry was looked for, except any that an order of spins or orbitals brings, so the crystal may be unstable against one.", "The hull is built from a list of measured and predicted phases of these elements, in the same method. Most of those were relaxed by a learned potential and then loosely by DFT, which in a few left the potential's cell as it was.", "In our tests the cohesive energies of 22 transition metals missed by 0.4 eV per atom on average, and a compound carries its elements' errors in proportion.", "The states at the Fermi level are averaged over about 0.1 eV.", "A label such as Sc1 counts that element's sites, in the structure's order.", "The formation energy is relative to hcp Sc (ferromagnetic in r²SCAN, unlike the real metal; the moments lower that metal by about 40 meV per Sc atom), ferromagnetic bcc Fe and α-Ga.", "r²SCAN puts the magnetic metals Cr, Fe and Co too low in energy beside many of their compounds, so one that has been made can seem unstable, most of all where that element is among its competing phases. In our tests, the formation energies of CoSb, Co₂P, Zr₂Co, HfCo₂, FeGe, FeSi and Cr₃Si lay about 0.1 to 0.2 eV per atom above measured ones, but those of Pt's alloys with Cr or Fe (CrPt₃, FePt, FePt₃ and Fe₃Pt) lay about as far below.", "r²SCAN can give a metal moments that are too large, or that the real one lacks, and can choose the wrong order."], "values": {"formation_energy_eV_per_atom": -0.512, "energy_above_hull_meV_per_atom": 38, "cohesive_energy_eV_per_atom": 4.05, "band_gap_eV": 0.0, "states_at_fermi_level_per_eV_per_atom": 0.53, "unenhanced_sommerfeld_coefficient_mJ_per_K2_per_mol_of_atoms": 1.25, "density_g_per_cm3": 5.74, "volume_Å3_per_atom": 17.12, "magnetic_order": "antiferromagnetic", "kind_of_order_is_decided_in_this_method": true, "net_moment_μB_per_formula_unit": 0.0, "dimensions_of_bonding": 3, "is_polar": false, "nearest_neighbours_Å": {"Fe–Ga": 2.42, "Sc–Ga": 2.88}, "neighbours": {"Sc1": "8 Ga at 2.88 to 3.01 Å, 4 Fe at 2.95 to 3.03 Å and 2 Sc at 3.30 and 3.32 Å", "Sc2": "10 Ga at 2.88 to 3.09 Å, 2 Fe at 2.89 and 3.05 Å and 2 Sc at 3.27 and 3.29 Å", "Fe": "4 Ga (1 at 2.42, 2 at 2.43 and 1 at 2.59 Å) and 6 Sc at 2.89 to 3.05 Å", "Ga1": "1 Fe at 2.43 Å, 2 Ga at 2.51 and 2.53 Å and 6 Sc at 2.88 to 3.09 Å", "Ga2": "2 Fe at 2.42 and 2.59 Å, 2 Ga at 2.53 and 2.54 Å and 6 Sc at 2.92 to 3.05 Å", "Ga3": "1 Fe at 2.43 Å, 2 Ga at 2.51 and 2.54 Å and 6 Sc at 2.88 to 3.09 Å"}, "shortest_distances_of_other_pairs_Å": {"Fe–Fe": 3.46}, "lowest_mixture_of_other_formulas": [{"formula": "Sc3Ga5", "space_group": "Pnma", "share_of_atoms": 0.667, "formation_energy_eV_per_atom": -0.655, "structure_is_from": "the Materials Project"}, {"formula": "ScGa", "space_group": "Cmcm", "share_of_atoms": 0.167, "formation_energy_eV_per_atom": -0.683, "structure_is_from": "the Materials Project"}, {"formula": "Fe", "share_of_atoms": 0.167}], "energy_above_that_mixture_meV_per_atom": 38}, "structure": {"cell": {"a": 5.381, "b": 5.388, "c": 7.999, "alpha": 103.81, "beta": 104.03, "gamma": 105.27}, "sites": [["Sc", "2i", 0.2175, 0.2806, 0.4968], ["Sc", "2i", 0.2366, 0.7468, 0.9809], ["Fe", "2i", 0.3924, 0.8912, 0.6657], ["Ga", "2i", 0.1835, 0.1714, 0.8279], ["Ga", "2i", 0.2141, 0.7133, 0.3366], ["Ga", "2i", 0.3446, 0.3302, 0.1703]], "relaxed_in": "r²SCAN", "before_relaxation": {"source": "a calculated one from the Alexandria database", "space_group": "Fmmm", "cell": {"a": 6.31, "b": 8.7, "c": 14.891}, "sites": [["Sc", "8f", 0.25, 0.25, 0.25], ["Sc", "8g", 0.2469, 0, 0], ["Fe", "8i", 0, 0, 0.1658], ["Ga", "8i", 0, 0, 0.33], ["Ga", "16m", 0, 0.2422, 0.0856]]}}, "notes_on_the_results": {"notes": ["The crystal's relaxation began in space group Fmmm with 12 atoms in the primitive cell, and didn't keep that symmetry.", "Another structure of this formula, one from OQMD in space group P6_3/mmc, lies 4 meV per atom above the crystal, which counts as a tie, and its volume is about 4% smaller."]}, "run_times": {"relaxation_and_ground_state": ["The learned potential PET-OMat, first guess at the structure, which DFT may not use (12 atoms): 9 s on 4 vCPUs (AMD EPYC).", "r²SCAN single point, 7 runs (12 atoms): from 22 s (189 k-points, light settings) to 49 s (189 k-points, spin-polarised, light settings) on 4 vCPUs (Intel Xeon), summing to 4.7 min.", "r²SCAN single point, 15 runs (spin-polarised): from 12 s (24 atoms, 96 k-points, light settings) to 81 s (24 atoms, 216 k-points) on 16 vCPUs, summing to 8.2 min.", "r²SCAN relaxation, 3 runs (spin-polarised): from 47 s (12 atoms, 189 k-points, 6 steps) to 1.8 min (24 atoms, 105 k-points, 9 steps) on 16 vCPUs, summing to 3.8 min.", "r²SCAN single point with band energies (24 atoms, 216 k-points, bands at 298 k-points, spin-polarised): 2.3 min on 16 vCPUs (AMD EPYC).", "Together these used 4.1 vCPU-hours."]}}